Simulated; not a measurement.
{"formula": "Zr6Ru7Al16", "space_group": "Fm-3m", "property": "surface energy and work function", "of": {"face": "(1 1 1)", "terminations": ["3 Zr, with 3 Al at 0.29 Å beneath it as cut", "3 Al, with Ru4Al2 at 0.85 Å beneath it as cut"]}, "method": {"name": "r²SCAN on a slab", "program": "dft", "known_error": "In our r²SCAN tests on four faces of Fe and Ni, work functions were 0.25 to 1.0 eV too low, and Fe's mean surface energy matched measurement; other magnets' are untested."}, "notes": ["The slab was started in the crystal's magnetic order, and no other was tried at the face.", "The surface stress is rough: in our test on one face of a metal, it went from 0.8 to 1.9 N/m with the mesh and the thickness.", "The cut breaks 18.3 Al–Al (2.76 to 2.97 Å), 18.3 Zr–Al (2.91 to 3.00 Å), 10.7 Ru–Al (2.50 to 2.71 Å) and 9.2 Zr–Ru (3.11 to 3.13 Å) bonds per nm², for the two new faces together.", "The slab's two sides differ, so its energy and stress are their means, and any pair of numbers is in the order of the terminations.", "The slab is bare and stoichiometric. A learned potential (PET-OMat) chose its cut and starting positions, from which r²SCAN relaxed it, with its middle held. A reconstruction may have been missed, and no other thickness was tried."], "caution": "The crystal's structure or ground state is in some doubt; see the notes after the results.", "values": {"mean_surface_energy_J_per_m2": 1.95, "work_function_eV": [3.64, 4.39], "mean_tensile_surface_stress_averaged_over_directions_N_per_m": 1.7, "outer_atoms_move_out_from_slab_middle_A": [{"Zr": {"least": -0.39, "greatest": -0.23}}, {"Al": -0.21}]}, "structure": {"cell": {"a": 12.293}, "sites": [["Zr", "24e", 0.2943, 0, 0], ["Ru", "4a", 0, 0, 0], ["Ru", "24d", 0, 0.25, 0.25], ["Al", "32f", 0.1194, 0.1194, 0.1194], ["Al", "32f", 0.3353, 0.3353, 0.3353]], "relaxed_in": "r²SCAN", "starting_structure": "a calculated one from the Materials Project", "slab": {"atoms": 116, "thickness_A": 14.2, "surface_cell": {"a": 8.71, "b": 15.03, "gamma": 90.0}}}, "ground_state": {"method": "r²SCAN", "program": "dft", "energy_above_hull_meV_per_atom": 23, "magnetic_order": "antiferromagnetic"}, "notes_on_the_results": {"notes": ["Another cut of this face gives 2.0 J/m², as the mean of its two sides.", "The remaining notes are on the crystal's structure and ground state.", "Only some starts reach its moments, and DFT often gives such a metal moments that the real one lacks, so this one's may not be real.", "In its magnetic order, a distortion strains the crystal by up to 0.4% and shifts atoms by up to 0.03 Å, which is averaged out in the structure that is given."]}, "run_times": {"this_property": ["The learned potential PET-OMat, first guess at the structure, which DFT may not use (58 atoms): 10 s on 4 vCPUs (Intel Xeon).", "The learned potential PET-OMat, screening and relaxations of candidate slabs, 5 runs: from 10 s (at most 96 atoms) to 3.4 min (at most 175 atoms, 5 faces) on 16 vCPUs, summing to 7.7 min.", "r²SCAN relaxation in a fixed cell, 6 runs (spin-polarised, cell with vacuum): from 2.2 min (58 atoms, 25 k-points, 7 steps) to 20 min (116 atoms, 15 k-points, 11 steps) on 16 vCPUs, summing to 53 min.", "r²SCAN relaxation in a fixed cell (116 atoms, 15 k-points, spin-polarised, cell with vacuum, 12 steps): 46 s on one H100 GPU.", "r²SCAN single point, 4 runs (spin-polarised): from 7 s (58 atoms, 294 k-points) to 24 s (116 atoms, 28 k-points, cell with vacuum) on one H100 GPU, summing to 61 s.", "r²SCAN single point, 5 runs (spin-polarised): from 3.1 min (58 atoms, 49 k-points, cell with vacuum) to 15 min (116 atoms, 35 k-points, cell with vacuum) on 16 vCPUs, summing to 38 min.", "Together these used 26 vCPU-hours and 1.8 min of an H100.", "These runs were for 6 cuts of its faces together."]}}